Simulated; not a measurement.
{"formula": "Ni", "space_group": "Fm-3m", "property": "surface energy and work function", "of": {"face": "(1 1 0)", "termination": "half a plane of Ni, with Ni at 1.23 Å beneath it as cut"}, "method": {"name": "r²SCAN on a slab", "program": "dft", "known_error": "In our r²SCAN tests on four faces of Fe and Ni, work functions were 0.25 to 1.0 eV too low, and Fe's mean surface energy matched measurement; other magnets' are untested."}, "notes": ["The slab was started in the crystal's magnetic order, and no other was tried at the face.", "The surface stress is rough: in our test on one face of a metal, it went from 0.8 to 1.9 N/m with the mesh and the thickness.", "The moments are sizes, for each element's outermost atoms, however deep those lie. Each is within a sphere whose radius is about 0.4 of its atom's shortest bond, so a change in that bond at the face changes the value by that alone.", "The cut leaves half of one plane on each side, and a face that ends in a whole plane can have very different values. The measurements needn't be of this ending.", "The cut breaks 70.1 Ni–Ni (2.46 Å) bonds per nm², for the two new faces together.", "The slab is bare and stoichiometric. A learned potential (PET-OMat) chose its cut and starting positions, from which r²SCAN relaxed it. A reconstruction may have been missed, and no other thickness was tried.", "The remaining notes are on the crystal's structure and ground state.", "r²SCAN can give a metal moments that are too large, or that the real one lacks, and can choose the wrong order."], "caution": "The crystal's structure or ground state is in some doubt; see the notes after the results.", "structure": {"cell": {"a": 3.478}, "sites": [["Ni", "4a", 0, 0, 0]], "relaxed_in": "r²SCAN", "starting_structure": "a measured one from the Crystallography Open Database", "slab": {"atoms": 26, "thickness_A": 16.0, "surface_cell": {"a": 2.46, "b": 6.96, "gamma": 90.0}}}, "values": {"surface_energy_J_per_m2": 2.54, "work_function_eV": 4.49, "tensile_surface_stress_averaged_over_directions_N_per_m": 2.1, "outer_atoms_move_out_from_slab_middle_A": {"Ni": -0.15}, "moment_within_spheres_of_topmost_atoms_μB": {"Ni": 0.85}, "their_moment_within_spheres_in_the_crystal_μB": {"Ni": 0.81}}, "measured": ["The measured work function is 5.15 ± 0.1 eV, at room temperature, by photoelectric yield, on a polycrystalline film (Eastman, Physical Review B, 1970).", "The measured work function is 5.22 eV, of the clean (100) face, by photoelectric measurement, on a single crystal (Farnsworth and Madden, Journal of Applied Physics, 1961).", "The measured work function is 5.36 eV, on the (111) face, on a single crystal (quoted by Tran et al., arXiv:1902.07811, 2019).", "A measured value depends on the face, and on how clean and flat the surface was.", "Measured on Ni (Fm-3m): mean surface energy 2.28 J/m² (crystal-vapor).", "Measured on Ni (Fm-3m): mean surface energy 2.28 J/m² (solid-vapor surface).", "Measured: work function 5.04 eV (fcc, single crystal, (110) face, photoemission)."], "ground_state": {"method": "r²SCAN", "program": "dft", "energy_above_hull_meV_per_atom": 0, "magnetic_order": "ferromagnetic"}, "notes_on_the_results": {"notes": ["Another cut of this face gives 2.55 J/m².", "The remaining notes are on the crystal's structure and ground state.", "Only estimates put some other structures of this formula higher, so one may still be lower. They rest partly on a stored DFT result in the DFT code's r²SCAN, and partly on a structure that a learned potential relaxed, and DFT didn't."]}, "run_times": {"this_property": ["The learned potential PET-OMat, screening and relaxations of candidate slabs, 3 runs (at most 96 atoms): from 16 s (1 face) to 25 s (7 faces) on 16 vCPUs, summing to 61 s.", "r²SCAN relaxation in a fixed cell, 4 runs (spin-polarised, cell with vacuum): from 35 s (8 atoms, 225 k-points, 3 steps) to 15 min (26 atoms, 90 k-points, 5 steps) on 16 vCPUs (Intel Xeon), summing to 19 min.", "r²SCAN single point, 5 runs (spin-polarised): from 75 s (1 atom, 18,392 k-points) to 3.2 min (9 atoms, 484 k-points, cell with vacuum) on 4 vCPUs (Intel Xeon), summing to 11 min.", "r²SCAN single point, 3 runs (spin-polarised): from 2.9 min (13 atoms, 352 k-points, cell with vacuum) to 7.4 min (26 atoms, 176 k-points, cell with vacuum) on 16 vCPUs, summing to 13 min.", "Together these used 9.6 vCPU-hours.", "These runs were for 4 cuts of its faces together."]}}